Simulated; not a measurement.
{"formula": "FeS2", "space_group": "Pnnm", "property": "point defect", "of": {"defect": "Fe vacancy"}, "method": {"name": "r²SCAN supercell at one k-point, searched from several starting structures in PBEsol, corrected for its size, and set against HSE06's band edges", "program": "VASP 6.6.1, with our DFT code for the band edges and the permittivity, and pydefect 0.10.1 for the correction"}, "notes": ["Charges from +4 to −2 were calculated, in a supercell of 60 atoms whose images lie 9.7 Å apart. There, at one mean-value k-point, away from Γ, VASP relaxed 22 defect structures with PBEsol, and then, with r²SCAN, the best at each charge that the defect held. A relaxation stops, often at its first step in the second functional, once it is predicted to gain under 4 meV more in the first or 8 meV in the second, and that gain is counted. One that runs out of steps may have up to 50 meV left. The size correction (after Kumagai and Oba) uses a static permittivity of 16 to 20 by axis.", "Two or more of the vacancy's holes can bond the anions around it in many ways, and the search began from few of those. In our tests on cations' vacancies a wider one lowered some states by over 1 eV, and changed the stable charges of 25 of 38, mostly by adding a positive one low in the gap. So at the charges that hold that many holes the energy may be too high, and a stable charge or a level may be missing or wrong.", "The remaining notes are on the crystal's structure and ground state.", "The gap in r²SCAN is typically 20 to 30% too narrow, by our tests."], "caution": "Some of these results are doubtful; see the notes after them.", "structure": {"cell": {"a": 4.431, "b": 5.401, "c": 3.379}, "sites": [["Fe", "2a", 0, 0, 0], ["S", "4g", 0.201, 0.3778, 0]], "relaxed_in": "r²SCAN", "starting_structure": "a measured one from the Crystallography Open Database"}, "values": {"host_band_gap_eV": 2.24, "stable_charges": [2, 1, 0, -1, -2], "further_charges_may_be_stable": true, "transition_levels": [{"charges": "+2/+1", "above_valence_band_eV": 0.41, "below_conduction_band_eV": 1.82}, {"charges": "+1/0", "above_valence_band_eV": 0.61, "below_conduction_band_eV": 1.63}, {"charges": "0/-1", "above_valence_band_eV": 1.0, "below_conduction_band_eV": 1.23}, {"charges": "-1/-2", "above_valence_band_eV": 1.15, "below_conduction_band_eV": 1.08}], "formation_energy_with_fermi_level_at_valence_band_top_eV": {"+2": 0.28, "+1": 0.7, "0": 1.31, "-1": 2.31, "-2": 3.46}, "formation_energy_with_fermi_level_in_mid_gap_eV": 1.19, "growth_for_these_energies": {"favours_the_defect": "most", "chemical_potentials_from_elements_at_0_K_eV": {"Fe": -1.55}, "in_equilibrium_with": ["elemental S"]}, "opposite_growth": {"chemical_potentials_from_elements_at_0_K_eV": {"Fe": -0.79}, "in_equilibrium_with": ["solid Fe₄S₅ from Alexandria"], "adds_to_formation_energy_eV": 0.77}, "unpaired_electrons": {"+2": 2, "+1": 3, "0": 2, "-1": 1, "-2": 0}, "capture_of_a_carrier": {"charge_before": -2, "captures": "hole", "zero_phonon_line_eV": 1.15, "relaxation_energy_eV": 0.09, "mean_phonon_energy_meV": null, "huang_rhys_factor": null, "classical_barrier_to_nonradiative_capture_eV": null, "emission_peak_if_radiative_eV": 1.07, "emission_width_at_300_K_eV": 0.16}}, "ground_state": {"method": "r²SCAN", "program": "our DFT code", "energy_above_hull_meV_per_atom": 0, "magnetic_order": "none"}, "notes_on_the_results": {"notes": ["Aligned by the mean electrostatic potential, HSE06's valence-band top lies 0.66 eV below r²SCAN's, and its conduction-band bottom 0.28 eV above r²SCAN's, whose gap is 1.30 eV with the supercell's settings. Unless it is said below, a deep level stays put while those edges move, so its depth changes by that edge's shift.", "At a charge of 0, with two unpaired electrons and 51% of the atoms' spin on two Fe, its 6 nearest S (at first 2.24 Å away) move about 0.05 Å outwards. At a charge of −1, with one unpaired electron and 48% of the atoms' spin on one Fe, its 6 nearest S (at first 2.24 Å away) move about 0.05 Å outwards. At a charge of +1, with three unpaired electrons and 67% of the atoms' spin on four Fe, its 6 nearest S (at first 2.24 Å away) move about 0.05 Å outwards. At a charge of +2, with two unpaired electrons and 68% of the atoms' spin on five Fe, its 6 nearest S (at first 2.24 Å away) move about 0.1 Å outwards. At a charge of −2, its 6 nearest S (at first 2.24 Å away) move by under 0.05 Å on average.", "At a charge of −2 the defect can capture a hole from the valence-band top, which frees 1.15 eV. The atoms then move, by 0.6 amu^½ Å in mass-weighted distance, and give 0.09 eV to phonons, so the emission peaks at 1.07 eV. They relax too little within the cell for the phonons' energy to be told from noise, but by a classical estimate the band is 0.16 eV wide at half its height at 300 K. As it came, that energy is 38 meV, for a Huang–Rhys factor of 2.2, which is only for information. The two states' parabolas cross 3.3 eV up, which is the classical barrier to capture without light. Any error in HSE06's gap passes into these energies. With so little relaxation the barrier can't be told from noise either. In our tests in GaN, this method's emission peaks were 0.15 to 0.9 eV too low.", "These numbers aren't settled, and are only for information. With the Fermi level at the valence-band top, the formation energy came out at 0.64 eV at a charge of +4 and 1.38 eV at +3.", "With the Fermi level less than 0.51 eV below the conduction-band bottom its energy is below zero, so it would form until it had pushed the Fermi level back.", "The level (+2/+1) lies inside r²SCAN's own valence band, and would leave the gap if it moved with that edge to HSE06's. The level (+1/0) lies inside r²SCAN's own valence band, and would leave the gap if it moved with that edge to HSE06's. The charges +1 and −1 are stable by 0.10 eV at most, which is within this method's error, so they may not all be stable. Each charge's spin was chosen at a k-point that splits degenerate levels, and in PBEsol unless another came close there, so a higher one may be the true one. HSE06 may make the gap of a non-magnetic compound of Fe far too wide, as it does pyrite's by over 1 eV, so levels may lie nearer one edge or both than is given. The edges' error also passes into the formation energies of charged states, and of those with a shallow or localised carrier."], "on_the_method": {"known_error": "This sort of defect wasn't checked systematically, but donors' levels deeper than 0.1 eV were 0.4 eV from measured ones on average, and anion vacancies' 0.6 eV; formation energies were 0.5 eV off for Schottky and Frenkel pairs, nearly all in halides, and a like calculation of neutral oxygen vacancies was 0.8 eV off."}}, "run_times": {"this_property": ["Our DFT code, r²SCAN single point (6 atoms, 120 k-points): 3 s on 4 vCPUs (Intel Xeon 6975P-C).", "Our DFT code, HSE06 single point with band energies (6 atoms, 250 k-points, bands at 10 k-points): 1.9 min on 16 vCPUs (Intel Xeon).", "Our DFT code, r²SCAN single point with band energies (6 atoms, 324 k-points, bands at 4 k-points): 12 s on 4 vCPUs (AMD EPYC 7R43).", "Our DFT code, r²SCAN DFPT Γ-point phonons, permittivity and Born charges with their ground state (6 atoms, 200 k-points, further k-points of its own for the field's response): 47 s on 4 vCPUs (Intel Xeon Platinum 8275CL).", "pydefect, finite-size charge corrections, 26 runs: 2 to 4 s each on 4 vCPUs, summing to 67 s.", "Its runs, timed or not, include those on the perfect crystal, and any on an element, but not those behind its hull of competing phases."]}}